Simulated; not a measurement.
{"material": "amorphous Al₉₀Si₁₀ oxide", "nominal_atomic_percent": {"Al": 35.29, "O": 60.78, "Si": 3.92}, "how_its_cells_were_made": "The learned potential PET-MAD-S 1.6 cooled 6 melts of about 102 atoms (starting temperature 3100 to 3600 K) at 68 to 78 K/ps, with its pressure corrected to DFT's, to 45% of their starting temperature, and then to 300 K in a few ps. VASP, in r²SCAN+rVV10 without spin, then relaxed each glass's atoms and volume at 0 K. Springs kept the hot anions from pairing. So fast a quench leaves more disorder than a real glass has, and the composition may really crystallise or unmix.", "cell": "Number 5 of 6. One cell's values scatter about the glass's.", "atoms_in_the_cell": {"Al": 36, "O": 62, "Si": 4}, "structure": {"method": "A learned potential's quench, last relaxed in r²SCAN+rVV10 by our DFT code.", "cubic_cell_side_angstrom": 10.36, "positions_angstrom": {"Al": [[1.93, 7.11, 0.3], [3.87, 7.7, 7.75], [1.37, 4.34, 1.69], [5.51, 2.0, 5.38], [4.86, 10.19, 1.66], [0.46, 4.93, 9.05], [6.95, 9.96, 4.11], [7.99, 0.31, 8.73], [8.9, 4.09, 2.27], [9.31, 1.19, 2.7], [6.04, 4.74, 3.95], [8.9, 7.93, 5.33], [5.11, 7.49, 4.92], [0.15, 6.39, 3.81], [6.15, 8.91, 7.86], [6.49, 5.01, 0.98], [2.96, 0.26, 6.5], [1.89, 1.58, 2.22], [0.25, 9.83, 0.45], [3.25, 3.72, 4.21], [8.48, 5.15, 5.21], [3.74, 10.2, 4.04], [6.75, 4.25, 6.94], [3.1, 10.23, 9.44], [0.39, 3.09, 4.51], [9.48, 2.91, 7.55], [5.52, 1.95, 8.6], [3.06, 2.9, 9.73], [7.61, 9.47, 1.19], [7.27, 7.24, 2.79], [4.83, 7.77, 0.36], [8.61, 0.9, 5.7], [1.96, 8.2, 4.86], [9.01, 7.41, 8.09], [3.34, 6.43, 2.98], [9.45, 6.62, 0.81]], "O": [[4.13, 5.94, 7.9], [4.52, 5.94, 4.24], [2.2, 2.84, 0.95], [2.33, 7.51, 8.98], [3.41, 9.57, 7.82], [8.89, 1.2, 7.42], [6.36, 0.62, 0.98], [4.61, 3.69, 9.26], [9.79, 3.56, 9.07], [2.76, 4.71, 2.78], [0.82, 5.78, 7.56], [5.0, 3.27, 4.21], [1.47, 0.14, 9.83], [8.23, 5.1, 0.97], [6.63, 5.05, 8.44], [6.24, 0.3, 8.11], [8.38, 3.79, 6.5], [6.61, 5.29, 5.53], [7.18, 2.07, 9.49], [8.15, 10.17, 2.77], [3.77, 8.36, 4.11], [3.94, 9.38, 0.37], [7.84, 4.17, 3.7], [10.25, 4.84, 4.7], [7.86, 8.78, 8.29], [5.34, 5.95, 0.04], [2.16, 9.97, 5.06], [3.4, 7.06, 1.3], [0.2, 7.89, 4.92], [0.12, 3.23, 2.55], [6.23, 5.85, 2.51], [8.81, 10.15, 10.34], [2.01, 2.43, 3.88], [0.5, 8.05, 0.75], [5.26, 8.13, 6.53], [10.29, 5.65, 2.16], [3.27, 0.51, 2.42], [2.01, 3.74, 8.56], [0.41, 0.54, 1.95], [2.46, 7.56, 6.48], [1.81, 6.95, 3.57], [5.19, 8.05, 9.01], [8.62, 6.72, 3.96], [6.56, 8.15, 4.14], [2.83, 4.02, 5.87], [4.32, 0.76, 5.49], [0.11, 8.33, 7.7], [8.35, 2.31, 1.65], [0.52, 2.94, 6.4], [6.03, 8.54, 1.46], [8.57, 6.69, 6.53], [2.59, 1.72, 7.27], [5.41, 10.33, 3.35], [9.62, 1.65, 4.43], [9.51, 6.38, 9.43], [7.01, 1.21, 5.01], [5.75, 2.77, 6.98], [1.42, 5.38, 0.19], [8.33, 7.8, 1.48], [4.03, 1.4, 9.5], [6.04, 3.34, 1.19], [8.29, 9.55, 5.4]], "Si": [[6.99, 2.12, 0.76], [1.32, 7.28, 7.64], [2.05, 3.2, 7.0], [5.1, 5.22, 8.91]]}}, "density": {"method": "The volume that VASP's r²SCAN+rVV10 gave after the learned potential's quench.", "known_error": "It was 4% from the measured density (root mean square) in 45 oxide glasses and dense films.", "g_per_cm3": 3.1}, "thermal_conductivity": {"method": "Calculated by the harmonic theory of Allen and Feldman, in r²SCAN+rVV10 without spin, by our plane-wave PAW DFT code. That relaxed the cell's atoms again at its volume, to 0.003 eV/Å, and found its force constants by perturbation theory, at 500 eV and Γ. They were interpolated to 4×4×4 wavevectors, with the long-ranged forces of the Born charges. A mode's diffusivity sums its couplings to the others by the heat flux, and we gave that sum's delta function a Gaussian's standard deviation of 1.5 meV, which is four spacings of the lower half of the modes. The modes have Bose–Einstein statistics, and the structure is frozen at every temperature. Anharmonicity, the long free paths of sound waves, any electrons' heat and a film's interfaces are left out.", "known_error": "It usually reads low, and it failed its check on films. For about 55 bulk oxide glasses at room temperature, it gave a median 0.8 of the measured value, and 0.65 to 1.1 for eight in ten. About a quarter of those were measured as diffusivities, which we multiplied by our own heat capacities. For 19 oxide and nitride films the median was 0.8 too, but that range was 0.5 to 1.6, and it predicted the changes between one laboratory's films no better than assuming none. In–Zn and In–Ga–Zn oxides read 0.45 to 0.75, and no oxide of Hf or Zr could be checked. Other temperatures are nearly unchecked, and the cold values can be much lower still, as Si₃N₄'s was at 100 K.", "cautions": ["Some of these results are doubtful; see the notes after them."], "at_300_k_w_per_m_k": 1.45, "along_x_y_and_z_at_300_k_w_per_m_k": [1.51, 1.42, 1.41], "by_temperature_w_per_m_k": {"100 K": 0.53, "150 K": 0.855, "200 K": 1.11, "250 K": 1.31, "300 K": 1.45, "400 K": 1.64, "500 K": 1.75, "600 K": 1.81}, "notes_on_the_results": {"cautions": ["In this cell, halving or doubling the Gaussian changes the value at 100 K by 11%."]}}, "dielectric_response": {"method": "Perturbation theory in r²SCAN+rVV10 by our DFT code, on a shifted 2×2×2 mesh, with the ions' part from the harmonic modes at Γ. One soft mode can dominate that part in a cell.", "known_error": "These weren't themselves checked against measurements. In 356 oxide cells both constants were a median 2% above those of a method in VASP, whose static constant erred by about 25% against measured oxides. That one was 1.6 to 1.8 times too high for five of nine films with much La or Zr, and only 0.4 to 0.6 of the four highest measured constants, those of Nb₂O₅, SrTa₂O₆, LaLuO₃ and a bismuth borate.", "electronic_dielectric_constant": 2.75, "static_dielectric_constant": 7.98, "mean_born_charges_e": {"Al": 2.76, "O": -1.81, "Si": 3.1}}, "run_times": ["r²SCAN+rVV10 relaxation, perturbation theory with a field and Allen–Feldman sums in our DFT code (102 atoms): 355 s on 16 vCPUs (AMD EPYC)."]}